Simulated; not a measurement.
{"material": "amorphous Si₀.₉B₀.₁O₀.₄₃N₁.₀₁ on 4H-SiC", "family": "amorphous insulators on GaN and silicon carbide", "design": {"channel": "4H-SiC", "host": "Si", "guest": "B", "share": 0.1, "nitrogen": 0.7}, "what": "one periodic stack of amorphous Si₀.₉B₀.₁O₀.₄₃N₁.₀₁ and 4H-SiC(0001), with two interfaces", "formula": "B5C120H24N57O24Si165", "method": "Quenched from the melt with the learned potential PET-MAD, and partly relaxed in r²SCAN with the channel's inner planes held. The barriers use this stack's line-up, HSE06 edges for the channel, and dielectric-dependent PBE0 edges for the vibrating glass. The channel is two mirrored halves, whose backs are capped with hydrogen and face each other across a gap.", "check_against_measurements": {"summary": "Barriers for holes were compared with 18 photoemission values from three groups, mostly of simple oxides on GaN. A change of insulator within one group's values was 0.63 eV off, against 1.03 eV for predicting no change, but among the metal oxides alone it was hardly better than predicting no change. Barriers for electrons failed the same check (1.6 eV off, no better than no change), and oxynitrides, the interface's own dipole and the other properties are unchecked.", "properties": {"barrier for holes": {"bar": "missed, with an error in a change of 0.63 eV, where 0.5 was allowed and predicting no change gives 1.03", "least_change_taken_as_resolved": "0.65 eV"}}, "failed": {"barrier for electrons": "an error in a change of 1.63 eV, against a bar of 0.50 and 1.60 for predicting no change"}}, "known_limit": "Against 12 measured cases on GaN and SiC, ten of this method's conduction edges were within about 0.8 eV, as often high as low. MgO's was about 3 eV too low, and that of an oxide of Al and Ti 1.5 eV too high. So a change in the barrier for electrons between insulators was no better than predicting none.", "caveats": ["By our own rule, a cell is partly crystallised if its cations' strongest Bragg peak is over half a perfect crystal's. Glassy ones have 0.15 to 0.4 of it, and some lie between.", "The hybrid's gaps of these glasses can miss those of real films by about 2 eV either way. Silica's is 9.9 eV against a measured 8.9 (Afanas'ev and Stesmans, 2000), and MgO's barriers on GaN are 2.3 eV for holes and 0.1 for electrons, against a measured 1.2 and 2.8 (Supardan and colleagues, 2019)."], "quench_ps": 13.8, "partly_crystallised": false, "strongest_bragg_peak_of_the_cations": 0.22, "barriers_ev": {"electrons": 2.123, "holes": 0.576}, "r2scan_gap_at_one_k_point_ev": 1.601, "largest_force_left_ev_angstrom": 0.082, "structure_from_learned_potential": {"lattice_angstrom": [[9.228, 5.328, 0.0], [-9.228, 5.328, 0.0], [0.0, 0.0, 45.243]], "sites_fractional": [["Si", 0.0003, 0.5076, 0.6067], ["Si", 0.1781, 0.8449, 0.6037], ["Si", 0.0027, 0.002, 0.6054], ["Si", 0.1659, 0.3378, 0.6081], ["Si", 0.3377, 0.6711, 0.6058], ["Si", 0.3351, 0.167, 0.606], ["Si", 0.4992, 0.5065, 0.6049], ["Si", 0.6671, 0.8327, 0.6058], ["Si", 0.5113, 0.0066, 0.607], ["Si", 0.6697, 0.3425, 0.6062], ["Si", 0.8406, 0.6759, 0.6039], ["Si", 0.8329, 0.1671, 0.6062], ["C", 0.1705, 0.6711, 0.5928], ["C", 0.3453, 0.0075, 0.5911], ["C", 0.169, 0.1712, 0.5929], ["C", 0.3314, 0.5024, 0.5919], ["C", 0.5038, 0.8376, 0.5919], ["C", 0.4999, 0.338, 0.5922], ["C", 0.669, 0.6692, 0.5915], ["C", 0.8343, 0.0002, 0.5921], ["C", 0.6714, 0.1742, 0.5926], ["C", 0.8354, 0.5053, 0.5917], ["C", 0.0076, 0.8403, 0.5901], ["C", 1.0, 0.3378, 0.5932], ["Si", 0.1672, 0.6669, 0.5503], ["Si", 0.3359, 0.0016, 0.5498], ["Si", 0.1671, 0.1677, 0.5506], ["Si", 0.3322, 0.4997, 0.5502], ["Si", 0.5005, 0.8343, 0.5502], ["Si", 0.4996, 0.334, 0.5502], ["Si", 0.6669, 0.667, 0.5498], ["Si", 0.8333, 0.9997, 0.5502], ["Si", 0.6673, 0.1679, 0.5504], ["Si", 0.8336, 0.5004, 0.55], ["Si", 0.0014, 0.835, 0.5493], ["Si", 1.0, 0.3341, 0.5508], ["C", 0.1667, 0.5, 0.5363], ["C", 0.3333, 0.8333, 0.5363], ["C", 0.1667, 1.0, 0.5363], ["C", 0.3333, 0.3333, 0.5363], ["C", 0.5, 0.6667, 0.5363], ["C", 0.5, 0.1667, 0.5363], ["C", 0.6667, 0.5, 0.5363], ["C", 0.8333, 0.8333, 0.5363], ["C", 0.6667, 1.0, 0.5363], ["C", 0.8333, 0.3333, 0.5363], ["C", 0.0, 0.6667, 0.5363], ["C", 0.0, 0.1667, 0.5363], ["Si", 0.1667, 0.5, 0.4944], ["Si", 0.3333, 0.8333, 0.4944], ["Si", 0.1667, 1.0, 0.4944], ["Si", 0.3333, 0.3333, 0.4944], ["Si", 0.5, 0.6667, 0.4944], ["Si", 0.5, 0.1667, 0.4944], ["Si", 0.6667, 0.5, 0.4944], ["Si", 0.8333, 0.8333, 0.4944], ["Si", 0.6667, 1.0, 0.4944], ["Si", 0.8333, 0.3333, 0.4944], ["Si", 0.0, 0.6667, 0.4944], ["Si", 0.0, 0.1667, 0.4944], ["C", 0.1667, 0.6667, 0.4805], ["C", 0.3333, 0.0, 0.4805], ["C", 0.1667, 0.1667, 0.4805], ["C", 0.3333, 0.5, 0.4805], ["C", 0.5, 0.8333, 0.4805], ["C", 0.5, 0.3333, 0.4805], ["C", 0.6667, 0.6667, 0.4805], ["C", 0.8333, 0.0, 0.4805], ["C", 0.6667, 0.1667, 0.4805], ["C", 0.8333, 0.5, 0.4805], ["C", 0.0, 0.8333, 0.4805], ["C", 0.0, 0.3333, 0.4805], ["Si", 0.1667, 0.6667, 0.4387], ["Si", 0.3333, 0.0, 0.4387], ["Si", 0.1667, 0.1667, 0.4387], ["Si", 0.3333, 0.5, 0.4387], ["Si", 0.5, 0.8333, 0.4387], ["Si", 0.5, 0.3333, 0.4387], ["Si", 0.6667, 0.6667, 0.4387], ["Si", 0.8333, 0.0, 0.4387], ["Si", 0.6667, 0.1667, 0.4387], ["Si", 0.8333, 0.5, 0.4387], ["Si", 0.0, 0.8333, 0.4387], ["Si", 0.0, 0.3333, 0.4387], ["C", 1.0, 0.5, 0.425], ["C", 0.1667, 0.8333, 0.425], ["C", 0.0, 0.0, 0.425], ["C", 0.1667, 0.3333, 0.425], ["C", 0.3333, 0.6667, 0.425], ["C", 0.3333, 0.1667, 0.425], ["C", 0.5, 0.5, 0.425], ["C", 0.6667, 0.8333, 0.425], ["C", 0.5, 1.0, 0.425], ["C", 0.6667, 0.3333, 0.425], ["C", 0.8333, 0.6667, 0.425], ["C", 0.8333, 0.1667, 0.425], ["Si", 1.0, 0.5, 0.3831], ["Si", 0.1667, 0.8333, 0.3831], ["Si", 0.0, 0.0, 0.3831], ["Si", 0.1667, 0.3333, 0.3831], ["Si", 0.3333, 0.6667, 0.3831], ["Si", 0.3333, 0.1667, 0.3831], ["Si", 0.5, 0.5, 0.3831], ["Si", 0.6667, 0.8333, 0.3831], ["Si", 0.5, 1.0, 0.3831], ["Si", 0.6667, 0.3333, 0.3831], ["Si", 0.8333, 0.6667, 0.3831], ["Si", 0.8333, 0.1667, 0.3831], ["C", 0.1667, 0.6667, 0.3692], ["C", 0.3333, 0.0, 0.3692], ["C", 0.1667, 0.1667, 0.3692], ["C", 0.3333, 0.5, 0.3692], ["C", 0.5, 0.8333, 0.3692], ["C", 0.5, 0.3333, 0.3692], ["C", 0.6667, 0.6667, 0.3692], ["C", 0.8333, 0.0, 0.3692], ["C", 0.6667, 0.1667, 0.3692], ["C", 0.8333, 0.5, 0.3692], ["C", 0.0, 0.8333, 0.3692], ["C", 0.0, 0.3333, 0.3692], ["H", 0.1667, 0.6667, 0.3455], ["H", 0.3333, 0.0, 0.3455], ["H", 0.1667, 0.1667, 0.3455], ["H", 0.3333, 0.5, 0.3455], ["H", 0.5, 0.8333, 0.3455], ["H", 0.5, 0.3333, 0.3455], ["H", 0.6667, 0.6667, 0.3455], ["H", 0.8333, 0.0, 0.3455], ["H", 0.6667, 0.1667, 0.3455], ["H", 0.8333, 0.5, 0.3455], ["H", 0.0, 0.8333, 0.3455], ["H", 0.0, 0.3333, 0.3455], ["Si", 0.9971, 0.5075, 0.9998], ["Si", 0.1712, 0.8387, 0.9992], ["Si", 0.9877, 0.991, 0.0014], ["Si", 0.1741, 0.335, 0.9979], ["Si", 0.3262, 0.6649, 0.0011], ["Si", 0.3227, 0.1618, 0.996], ["Si", 0.4966, 0.5045, 0.0015], ["Si", 0.6622, 0.8382, 0.0035], ["Si", 0.5006, 0.0119, 0.9961], ["Si", 0.6685, 0.336, 0.9998], ["Si", 0.8277, 0.6667, 0.0028], ["Si", 0.8395, 0.1679, 0.0003], ["C", 0.1641, 0.6703, 0.0146], ["C", 0.3349, 0.0061, 0.0126], ["C", 0.1599, 0.1631, 0.0124], ["C", 0.3324, 0.5017, 0.0149], ["C", 0.4939, 0.8391, 0.0123], ["C", 0.4951, 0.333, 0.0109], ["C", 0.6622, 0.6693, 0.0157], ["C", 0.8296, 0.0011, 0.0163], ["C", 0.6689, 0.1684, 0.0124], ["C", 0.8301, 0.5007, 0.0152], ["C", 0.0004, 0.8319, 0.0138], ["C", 0.0049, 0.3399, 0.0117], ["Si", 0.166, 0.6674, 0.0559], ["Si", 0.334, 0.0014, 0.0549], ["Si", 0.1658, 0.1662, 0.0549], ["Si", 0.333, 0.5, 0.0562], ["Si", 0.4984, 0.8354, 0.0552], ["Si", 0.4985, 0.3327, 0.0547], ["Si", 0.6656, 0.6666, 0.0568], ["Si", 0.833, 0.0005, 0.0569], ["Si", 0.6666, 0.1662, 0.055], ["Si", 0.8331, 0.4997, 0.0562], ["Si", 0.001, 0.8332, 0.0558], ["Si", 0.0015, 0.3349, 0.0548], ["C", 0.1667, 0.5, 0.0694], ["C", 0.3333, 0.8333, 0.0694], ["C", 0.1667, 1.0, 0.0694], ["C", 0.3333, 0.3333, 0.0694], ["C", 0.5, 0.6667, 0.0694], ["C", 0.5, 0.1667, 0.0694], ["C", 0.6667, 0.5, 0.0694], ["C", 0.8333, 0.8333, 0.0694], ["C", 0.6667, 1.0, 0.0694], ["C", 0.8333, 0.3333, 0.0694], ["C", 0.0, 0.6667, 0.0694], ["C", 0.0, 0.1667, 0.0694], ["Si", 0.1667, 0.5, 0.1113], ["Si", 0.3333, 0.8333, 0.1113], ["Si", 0.1667, 1.0, 0.1113], ["Si", 0.3333, 0.3333, 0.1113], ["Si", 0.5, 0.6667, 0.1113], ["Si", 0.5, 0.1667, 0.1113], ["Si", 0.6667, 0.5, 0.1113], ["Si", 0.8333, 0.8333, 0.1113], ["Si", 0.6667, 1.0, 0.1113], ["Si", 0.8333, 0.3333, 0.1113], ["Si", 0.0, 0.6667, 0.1113], ["Si", 0.0, 0.1667, 0.1113], ["C", 0.1667, 0.6667, 0.1252], ["C", 0.3333, 0.0, 0.1252], ["C", 0.1667, 0.1667, 0.1252], ["C", 0.3333, 0.5, 0.1252], ["C", 0.5, 0.8333, 0.1252], ["C", 0.5, 0.3333, 0.1252], ["C", 0.6667, 0.6667, 0.1252], ["C", 0.8333, 0.0, 0.1252], ["C", 0.6667, 0.1667, 0.1252], ["C", 0.8333, 0.5, 0.1252], ["C", 0.0, 0.8333, 0.1252], ["C", 0.0, 0.3333, 0.1252], ["Si", 0.1667, 0.6667, 0.167], ["Si", 0.3333, 0.0, 0.167], ["Si", 0.1667, 0.1667, 0.167], ["Si", 0.3333, 0.5, 0.167], ["Si", 0.5, 0.8333, 0.167], ["Si", 0.5, 0.3333, 0.167], ["Si", 0.6667, 0.6667, 0.167], ["Si", 0.8333, 0.0, 0.167], ["Si", 0.6667, 0.1667, 0.167], ["Si", 0.8333, 0.5, 0.167], ["Si", 0.0, 0.8333, 0.167], ["Si", 0.0, 0.3333, 0.167], ["C", 1.0, 0.5, 0.1808], ["C", 0.1667, 0.8333, 0.1808], ["C", 0.0, 0.0, 0.1808], ["C", 0.1667, 0.3333, 0.1808], ["C", 0.3333, 0.6667, 0.1808], ["C", 0.3333, 0.1667, 0.1808], ["C", 0.5, 0.5, 0.1808], ["C", 0.6667, 0.8333, 0.1808], ["C", 0.5, 1.0, 0.1808], ["C", 0.6667, 0.3333, 0.1808], ["C", 0.8333, 0.6667, 0.1808], ["C", 0.8333, 0.1667, 0.1808], ["Si", 1.0, 0.5, 0.2226], ["Si", 0.1667, 0.8333, 0.2226], ["Si", 0.0, 0.0, 0.2226], ["Si", 0.1667, 0.3333, 0.2226], ["Si", 0.3333, 0.6667, 0.2226], ["Si", 0.3333, 0.1667, 0.2226], ["Si", 0.5, 0.5, 0.2226], ["Si", 0.6667, 0.8333, 0.2226], ["Si", 0.5, 1.0, 0.2226], ["Si", 0.6667, 0.3333, 0.2226], ["Si", 0.8333, 0.6667, 0.2226], ["Si", 0.8333, 0.1667, 0.2226], ["C", 0.1667, 0.6667, 0.2365], ["C", 0.3333, 0.0, 0.2365], ["C", 0.1667, 0.1667, 0.2365], ["C", 0.3333, 0.5, 0.2365], ["C", 0.5, 0.8333, 0.2365], ["C", 0.5, 0.3333, 0.2365], ["C", 0.6667, 0.6667, 0.2365], ["C", 0.8333, 0.0, 0.2365], ["C", 0.6667, 0.1667, 0.2365], ["C", 0.8333, 0.5, 0.2365], ["C", 0.0, 0.8333, 0.2365], ["C", 0.0, 0.3333, 0.2365], ["H", 0.1667, 0.6667, 0.2602], ["H", 0.3333, 0.0, 0.2602], ["H", 0.1667, 0.1667, 0.2602], ["H", 0.3333, 0.5, 0.2602], ["H", 0.5, 0.8333, 0.2602], ["H", 0.5, 0.3333, 0.2602], ["H", 0.6667, 0.6667, 0.2602], ["H", 0.8333, 0.0, 0.2602], ["H", 0.6667, 0.1667, 0.2602], ["H", 0.8333, 0.5, 0.2602], ["H", 0.0, 0.8333, 0.2602], ["H", 0.0, 0.3333, 0.2602], ["N", 0.9593, 0.6758, 0.8243], ["N", 0.8267, 0.1385, 0.6438], ["B", 0.8208, 0.27, 0.7479], ["N", 0.7917, 0.2658, 0.9154], ["Si", 0.65, 0.8566, 0.9018], ["Si", 0.6295, 0.2063, 0.9379], ["Si", 0.8493, 0.1747, 0.8939], ["O", 0.8582, 0.1499, 0.9648], ["N", 0.2053, 0.9369, 0.8442], ["O", 0.68, 0.2072, 0.688], ["Si", 0.6932, 0.3585, 0.6796], ["Si", 0.3765, 0.2789, 0.7884], ["N", 0.9129, 0.6964, 0.7393], ["Si", 0.3278, 0.5104, 0.9461], ["Si", 0.5638, 0.1863, 0.7599], ["N", 0.6727, 0.7179, 0.9168], ["Si", 0.3178, 0.917, 0.8696], ["Si", 0.8268, 0.5207, 0.9494], ["N", 0.2431, 0.7714, 0.8001], ["Si", 0.6681, 0.6911, 0.953], ["N", 0.2914, 0.4477, 0.7043], ["Si", 0.4014, 0.3818, 0.7142], ["Si", 0.2997, 0.6216, 0.7083], ["N", 0.1236, 0.1509, 0.8592], ["Si", 0.7379, 0.3667, 0.8957], ["Si", 0.3561, 0.7747, 0.8282], ["N", 0.0089, 0.5409, 0.7694], ["N", 0.5609, 0.2521, 0.907], ["N", 0.7915, 0.6469, 0.9653], ["Si", 0.8931, 0.0806, 0.7186], ["Si", 0.1377, 0.3753, 0.6827], ["O", 0.936, 0.9515, 0.967], ["O", 0.2771, 0.2105, 0.7187], ["N", 0.0104, 0.2019, 0.6922], ["O", 0.4976, 0.0358, 0.741], ["O", 0.3075, 0.9723, 0.9041], ["N", 0.4443, 0.4574, 0.7919], ["Si", 0.1237, 0.8247, 0.8127], ["B", 0.5576, 0.0365, 0.8109], ["O", 0.3351, 0.5499, 0.911], ["O", 0.3568, 0.6664, 0.6421], ["N", 0.2844, 0.7377, 0.7349], ["Si", 0.1855, 0.6441, 0.7688], ["N", 0.652, 0.363, 0.6435], ["Si", 0.8594, 0.5342, 0.7595], ["N", 0.4854, 0.7115, 0.6956], ["O", 0.2593, 0.5414, 0.7732], ["O", 0.3957, 0.2061, 0.8602], ["N", 0.8353, 0.5042, 0.6935], ["O", 0.8732, 0.7116, 0.639], ["N", 0.7472, 0.7807, 0.8157], ["N", 0.2915, 0.631, 0.9639], ["N", 0.619, 0.7415, 0.7609], ["O", 0.181, 0.6713, 0.9142], ["O", 0.7366, 0.0028, 0.6953], ["Si", 0.2437, 0.115, 0.8413], ["Si", 0.4984, 0.6707, 0.6583], ["Si", 0.6546, 0.977, 0.8464], ["N", 0.3004, 0.2778, 0.9109], ["Si", 0.4868, 0.3478, 0.6526], ["N", 0.0719, 0.1275, 0.9287], ["Si", 0.1301, 0.2035, 0.8959], ["O", 0.3506, 0.9663, 0.6925], ["B", 0.7372, 0.7739, 0.8475], ["N", 0.5389, 0.5167, 0.7331], ["N", 0.6793, 0.8492, 0.8634], ["N", 0.8015, 0.0156, 0.913], ["O", 0.7588, 0.1308, 0.8622], ["N", 0.9457, 0.9692, 0.7321], ["O", 0.9907, 0.5252, 0.6425], ["Si", 0.333, 0.9179, 0.7275], ["N", 0.6973, 0.3502, 0.9623], ["N", 0.3576, 0.1705, 0.6449], ["Si", 0.3326, 0.6981, 0.8981], ["N", 0.2459, 0.1574, 0.8064], ["N", 0.0225, 0.8601, 0.7869], ["N", 0.8681, 0.1835, 0.7435], ["N", 0.2098, 0.4359, 0.8302], ["B", 0.2269, 0.2154, 0.9417], ["Si", 0.356, 0.0067, 0.6578], ["Si", 0.1636, 0.671, 0.9493], ["N", 0.9924, 0.5468, 0.9619], ["Si", 0.0093, 0.5858, 0.6765], ["N", 0.4907, 0.8434, 0.9056], ["N", 0.1368, 0.3157, 0.6458], ["O", 0.5003, 0.5466, 0.9623], ["Si", 0.0231, 0.886, 0.7481], ["N", 0.0231, 0.7584, 0.6849], ["O", 0.5442, 0.4654, 0.8834], ["Si", 0.9087, 0.0546, 0.944], ["N", 0.2018, 0.8403, 0.9608], ["N", 0.4309, 0.2316, 0.7574], ["O", 0.7975, 0.4246, 0.8612], ["Si", 0.0236, 0.8487, 0.6539], ["O", 0.6412, 0.8035, 0.642], ["N", 0.7953, 0.5332, 0.9124], ["Si", 0.8618, 0.6747, 0.7042], ["N", 0.453, 0.7016, 0.8138], ["Si", 0.4408, 0.2939, 0.8917], ["Si", 0.9876, 0.1448, 0.6568], ["Si", 0.6843, 0.0752, 0.669], ["N", 0.2942, 0.1343, 0.9576], ["N", 0.2171, 0.9738, 0.7415], ["O", 0.5485, 0.1371, 0.7954], ["Si", 0.8593, 0.7256, 0.8], ["N", 0.7787, 0.6808, 0.8644], ["N", 0.4818, 0.9658, 0.8404], ["O", 0.5206, 0.3542, 0.6892], ["N", 0.0017, 0.997, 0.6448], ["Si", 0.3307, 0.5229, 0.8036], ["N", 0.5171, 0.0119, 0.6461], ["N", 0.4878, 0.5058, 0.6442], ["Si", 0.6917, 0.5992, 0.8963], ["N", 0.1915, 0.8798, 0.6408], ["N", 0.7347, 0.334, 0.7525], ["N", 0.2812, 0.7372, 0.8634], ["Si", 0.3229, 0.9985, 0.9419], ["N", 0.501, 0.0513, 0.9567], ["N", 0.741, 0.5641, 0.7827], ["N", 0.0296, 0.2901, 0.8841], ["O", 0.7342, 0.7161, 0.6984], ["N", 0.1337, 0.5393, 0.6894], ["N", 0.2289, 0.3424, 0.9612], ["B", 0.2987, 0.1298, 0.7394], ["Si", 0.8535, 0.5883, 0.8511], ["Si", 0.5894, 0.5642, 0.7687], ["O", 0.6602, 0.8262, 0.9671], ["Si", 0.108, 0.2993, 0.8501], ["N", 0.6609, 0.9836, 0.8074], ["Si", 0.6224, 0.8122, 0.796], ["Si", 0.6042, 0.6982, 0.7212]]}, "structure_after_r2scan": {"lattice_angstrom": [[9.228, 5.328, 0.0], [-9.228, 5.328, 0.0], [0.0, 0.0, 45.243]], "sites_fractional": [["Si", 0.9996, 0.5032, 0.6065], ["Si", 0.1762, 0.84, 0.6037], ["Si", 0.001, 0.9968, 0.6054], ["Si", 0.1638, 0.3323, 0.6083], ["Si", 0.337, 0.6665, 0.6059], ["Si", 0.3333, 0.1617, 0.6061], ["Si", 0.4985, 0.502, 0.6049], ["Si", 0.6656, 0.8278, 0.6058], ["Si", 0.5092, 0.0013, 0.6069], ["Si", 0.6692, 0.3383, 0.6062], ["Si", 0.8396, 0.6713, 0.6037], ["Si", 0.8314, 0.1627, 0.6062], ["C", 0.1699, 0.6672, 0.5928], ["C", 0.3433, 0.0029, 0.591], ["C", 0.1676, 0.1667, 0.5929], ["C", 0.3304, 0.498, 0.592], ["C", 0.5028, 0.8335, 0.5918], ["C", 0.499, 0.3336, 0.5922], ["C", 0.6683, 0.6652, 0.5914], ["C", 0.8331, 0.9964, 0.592], ["C", 0.6698, 0.17, 0.5926], ["C", 0.8349, 0.5015, 0.5915], ["C", 0.0063, 0.8362, 0.59], ["C", 0.999, 0.3339, 0.5932], ["Si", 0.1673, 0.6663, 0.5504], ["Si", 0.3358, 0.0009, 0.5498], ["Si", 0.1669, 0.1669, 0.5507], ["Si", 0.3319, 0.4989, 0.5503], ["Si", 0.5004, 0.8337, 0.5502], ["Si", 0.4994, 0.3333, 0.5502], ["Si", 0.6667, 0.6664, 0.5498], ["Si", 0.8331, 0.9989, 0.5503], ["Si", 0.6672, 0.1673, 0.5505], ["Si", 0.8334, 0.4997, 0.55], ["Si", 0.0012, 0.8344, 0.5493], ["Si", 0.9997, 0.3335, 0.5509], ["C", 0.1667, 0.5, 0.5363], ["C", 0.3333, 0.8333, 0.5363], ["C", 0.1667, 1.0, 0.5363], ["C", 0.3333, 0.3333, 0.5363], ["C", 0.5, 0.6667, 0.5363], ["C", 0.5, 0.1667, 0.5363], ["C", 0.6667, 0.5, 0.5363], ["C", 0.8333, 0.8333, 0.5363], ["C", 0.6667, 1.0, 0.5363], ["C", 0.8333, 0.3333, 0.5363], ["C", 0.0, 0.6667, 0.5363], ["C", 0.0, 0.1667, 0.5363], ["Si", 0.1667, 0.5, 0.4944], ["Si", 0.3333, 0.8333, 0.4944], ["Si", 0.1667, 1.0, 0.4944], ["Si", 0.3333, 0.3333, 0.4944], ["Si", 0.5, 0.6667, 0.4944], ["Si", 0.5, 0.1667, 0.4944], ["Si", 0.6667, 0.5, 0.4944], ["Si", 0.8333, 0.8333, 0.4944], ["Si", 0.6667, 1.0, 0.4944], ["Si", 0.8333, 0.3333, 0.4944], ["Si", 0.0, 0.6667, 0.4944], ["Si", 0.0, 0.1667, 0.4944], ["C", 0.1667, 0.6667, 0.4805], ["C", 0.3333, 0.0, 0.4805], ["C", 0.1667, 0.1667, 0.4805], ["C", 0.3333, 0.5, 0.4805], ["C", 0.5, 0.8333, 0.4805], ["C", 0.5, 0.3333, 0.4805], ["C", 0.6667, 0.6667, 0.4805], ["C", 0.8333, 0.0, 0.4805], ["C", 0.6667, 0.1667, 0.4805], ["C", 0.8333, 0.5, 0.4805], ["C", 0.0, 0.8333, 0.4805], ["C", 0.0, 0.3333, 0.4805], ["Si", 0.1667, 0.6667, 0.4387], ["Si", 0.3333, 0.0, 0.4387], ["Si", 0.1667, 0.1667, 0.4387], ["Si", 0.3333, 0.5, 0.4387], ["Si", 0.5, 0.8333, 0.4387], ["Si", 0.5, 0.3333, 0.4387], ["Si", 0.6667, 0.6667, 0.4387], ["Si", 0.8333, 0.0, 0.4387], ["Si", 0.6667, 0.1667, 0.4387], ["Si", 0.8333, 0.5, 0.4387], ["Si", 0.0, 0.8333, 0.4387], ["Si", 0.0, 0.3333, 0.4387], ["C", 1.0, 0.5, 0.425], ["C", 0.1667, 0.8333, 0.425], ["C", 0.0, 0.0, 0.425], ["C", 0.1667, 0.3333, 0.425], ["C", 0.3333, 0.6667, 0.425], ["C", 0.3333, 0.1667, 0.425], ["C", 0.5, 0.5, 0.425], ["C", 0.6667, 0.8333, 0.425], ["C", 0.5, 1.0, 0.425], ["C", 0.6667, 0.3333, 0.425], ["C", 0.8333, 0.6667, 0.425], ["C", 0.8333, 0.1667, 0.425], ["Si", 1.0, 0.5, 0.3831], ["Si", 0.1667, 0.8333, 0.3831], ["Si", 0.0, 0.0, 0.3831], ["Si", 0.1667, 0.3333, 0.3831], ["Si", 0.3333, 0.6667, 0.3831], ["Si", 0.3333, 0.1667, 0.3831], ["Si", 0.5, 0.5, 0.3831], ["Si", 0.6667, 0.8333, 0.3831], ["Si", 0.5, 1.0, 0.3831], ["Si", 0.6667, 0.3333, 0.3831], ["Si", 0.8333, 0.6667, 0.3831], ["Si", 0.8333, 0.1667, 0.3831], ["C", 0.1667, 0.6667, 0.3692], ["C", 0.3333, 0.0, 0.3692], ["C", 0.1667, 0.1667, 0.3692], ["C", 0.3333, 0.5, 0.3692], ["C", 0.5, 0.8333, 0.3692], ["C", 0.5, 0.3333, 0.3692], ["C", 0.6667, 0.6667, 0.3692], ["C", 0.8333, 0.0, 0.3692], ["C", 0.6667, 0.1667, 0.3692], ["C", 0.8333, 0.5, 0.3692], ["C", 0.0, 0.8333, 0.3692], ["C", 0.0, 0.3333, 0.3692], ["H", 0.1667, 0.6667, 0.3455], ["H", 0.3333, 0.0, 0.3455], ["H", 0.1667, 0.1667, 0.3455], ["H", 0.3333, 0.5, 0.3455], ["H", 0.5, 0.8333, 0.3455], ["H", 0.5, 0.3333, 0.3455], ["H", 0.6667, 0.6667, 0.3455], ["H", 0.8333, 0.0, 0.3455], ["H", 0.6667, 0.1667, 0.3455], ["H", 0.8333, 0.5, 0.3455], ["H", 0.0, 0.8333, 0.3455], ["H", 0.0, 0.3333, 0.3455], ["Si", 0.9965, 0.5037, 0.9999], ["Si", 0.1711, 0.8354, 0.9992], ["Si", 0.9884, 0.9891, 0.0015], ["Si", 0.1733, 0.3311, 0.998], ["Si", 0.326, 0.6612, 0.0012], ["Si", 0.3225, 0.1583, 0.996], ["Si", 0.496, 0.5011, 0.0017], ["Si", 0.6629, 0.835, 0.0031], ["Si", 0.5001, 0.0078, 0.9963], ["Si", 0.6683, 0.3326, 0.9997], ["Si", 0.8278, 0.6637, 0.0026], ["Si", 0.8378, 0.164, 0.0003], ["C", 0.164, 0.6672, 0.0147], ["C", 0.3345, 0.0028, 0.0129], ["C", 0.1602, 0.1602, 0.0127], ["C", 0.3319, 0.4985, 0.0151], ["C", 0.4943, 0.8355, 0.0123], ["C", 0.4953, 0.3304, 0.0109], ["C", 0.6623, 0.6665, 0.0157], ["C", 0.8294, 0.9982, 0.0163], ["C", 0.6682, 0.1654, 0.0127], ["C", 0.8299, 0.498, 0.0153], ["C", 0.0002, 0.8294, 0.0138], ["C", 0.0037, 0.3362, 0.0116], ["Si", 0.1659, 0.6669, 0.0558], ["Si", 0.3338, 0.0008, 0.0548], ["Si", 0.1657, 0.1655, 0.0549], ["Si", 0.3328, 0.4995, 0.0562], ["Si", 0.4985, 0.8347, 0.0551], ["Si", 0.4984, 0.3322, 0.0547], ["Si", 0.6656, 0.6663, 0.0567], ["Si", 0.8327, 0.0001, 0.0568], ["Si", 0.6665, 0.1656, 0.055], ["Si", 0.833, 0.4994, 0.0562], ["Si", 0.0009, 0.8326, 0.0557], ["Si", 0.0013, 0.3342, 0.0547], ["C", 0.1667, 0.5, 0.0694], ["C", 0.3333, 0.8333, 0.0694], ["C", 0.1667, 1.0, 0.0694], ["C", 0.3333, 0.3333, 0.0694], ["C", 0.5, 0.6667, 0.0694], ["C", 0.5, 0.1667, 0.0694], ["C", 0.6667, 0.5, 0.0694], ["C", 0.8333, 0.8333, 0.0694], ["C", 0.6667, 1.0, 0.0694], ["C", 0.8333, 0.3333, 0.0694], ["C", 0.0, 0.6667, 0.0694], ["C", 0.0, 0.1667, 0.0694], ["Si", 0.1667, 0.5, 0.1113], ["Si", 0.3333, 0.8333, 0.1113], ["Si", 0.1667, 1.0, 0.1113], ["Si", 0.3333, 0.3333, 0.1113], ["Si", 0.5, 0.6667, 0.1113], ["Si", 0.5, 0.1667, 0.1113], ["Si", 0.6667, 0.5, 0.1113], ["Si", 0.8333, 0.8333, 0.1113], ["Si", 0.6667, 1.0, 0.1113], ["Si", 0.8333, 0.3333, 0.1113], ["Si", 0.0, 0.6667, 0.1113], ["Si", 0.0, 0.1667, 0.1113], ["C", 0.1667, 0.6667, 0.1252], ["C", 0.3333, 0.0, 0.1252], ["C", 0.1667, 0.1667, 0.1252], ["C", 0.3333, 0.5, 0.1252], ["C", 0.5, 0.8333, 0.1252], ["C", 0.5, 0.3333, 0.1252], ["C", 0.6667, 0.6667, 0.1252], ["C", 0.8333, 0.0, 0.1252], ["C", 0.6667, 0.1667, 0.1252], ["C", 0.8333, 0.5, 0.1252], ["C", 0.0, 0.8333, 0.1252], ["C", 0.0, 0.3333, 0.1252], ["Si", 0.1667, 0.6667, 0.167], ["Si", 0.3333, 0.0, 0.167], ["Si", 0.1667, 0.1667, 0.167], ["Si", 0.3333, 0.5, 0.167], ["Si", 0.5, 0.8333, 0.167], ["Si", 0.5, 0.3333, 0.167], ["Si", 0.6667, 0.6667, 0.167], ["Si", 0.8333, 0.0, 0.167], ["Si", 0.6667, 0.1667, 0.167], ["Si", 0.8333, 0.5, 0.167], ["Si", 0.0, 0.8333, 0.167], ["Si", 0.0, 0.3333, 0.167], ["C", 1.0, 0.5, 0.1808], ["C", 0.1667, 0.8333, 0.1808], ["C", 0.0, 0.0, 0.1808], ["C", 0.1667, 0.3333, 0.1808], ["C", 0.3333, 0.6667, 0.1808], ["C", 0.3333, 0.1667, 0.1808], ["C", 0.5, 0.5, 0.1808], ["C", 0.6667, 0.8333, 0.1808], ["C", 0.5, 1.0, 0.1808], ["C", 0.6667, 0.3333, 0.1808], ["C", 0.8333, 0.6667, 0.1808], ["C", 0.8333, 0.1667, 0.1808], ["Si", 1.0, 0.5, 0.2226], ["Si", 0.1667, 0.8333, 0.2226], ["Si", 0.0, 0.0, 0.2226], ["Si", 0.1667, 0.3333, 0.2226], ["Si", 0.3333, 0.6667, 0.2226], ["Si", 0.3333, 0.1667, 0.2226], ["Si", 0.5, 0.5, 0.2226], ["Si", 0.6667, 0.8333, 0.2226], ["Si", 0.5, 1.0, 0.2226], ["Si", 0.6667, 0.3333, 0.2226], ["Si", 0.8333, 0.6667, 0.2226], ["Si", 0.8333, 0.1667, 0.2226], ["C", 0.1667, 0.6667, 0.2365], ["C", 0.3333, 0.0, 0.2365], ["C", 0.1667, 0.1667, 0.2365], ["C", 0.3333, 0.5, 0.2365], ["C", 0.5, 0.8333, 0.2365], ["C", 0.5, 0.3333, 0.2365], ["C", 0.6667, 0.6667, 0.2365], ["C", 0.8333, 0.0, 0.2365], ["C", 0.6667, 0.1667, 0.2365], ["C", 0.8333, 0.5, 0.2365], ["C", 0.0, 0.8333, 0.2365], ["C", 0.0, 0.3333, 0.2365], ["H", 0.1667, 0.6667, 0.2602], ["H", 0.3333, 0.0, 0.2602], ["H", 0.1667, 0.1667, 0.2602], ["H", 0.3333, 0.5, 0.2602], ["H", 0.5, 0.8333, 0.2602], ["H", 0.5, 0.3333, 0.2602], ["H", 0.6667, 0.6667, 0.2602], ["H", 0.8333, 0.0, 0.2602], ["H", 0.6667, 0.1667, 0.2602], ["H", 0.8333, 0.5, 0.2602], ["H", 0.0, 0.8333, 0.2602], ["H", 0.0, 0.3333, 0.2602], ["N", 0.9596, 0.6626, 0.8247], ["N", 0.8235, 0.1315, 0.6438], ["B", 0.816, 0.2541, 0.7479], ["N", 0.7882, 0.2547, 0.9153], ["Si", 0.6487, 0.8462, 0.9016], ["Si", 0.6287, 0.1989, 0.9381], ["Si", 0.8465, 0.1643, 0.8937], ["O", 0.8536, 0.1424, 0.9649], ["N", 0.2022, 0.9245, 0.8445], ["O", 0.6743, 0.1954, 0.688], ["Si", 0.6906, 0.348, 0.6795], ["Si", 0.3729, 0.2644, 0.7888], ["N", 0.9089, 0.6813, 0.7394], ["Si", 0.3261, 0.5039, 0.9464], ["Si", 0.5591, 0.1712, 0.7599], ["N", 0.6694, 0.7065, 0.9166], ["Si", 0.3161, 0.9055, 0.8694], ["Si", 0.8261, 0.514, 0.9493], ["N", 0.2399, 0.757, 0.8002], ["Si", 0.6674, 0.6845, 0.9528], ["N", 0.2876, 0.4333, 0.7046], ["Si", 0.3985, 0.3675, 0.7145], ["Si", 0.2966, 0.6076, 0.7085], ["N", 0.123, 0.1419, 0.8595], ["Si", 0.7353, 0.3563, 0.8958], ["Si", 0.3528, 0.7594, 0.8283], ["N", 0.0064, 0.524, 0.7689], ["N", 0.5585, 0.244, 0.9075], ["N", 0.7895, 0.6394, 0.9652], ["Si", 0.8882, 0.0667, 0.7188], ["Si", 0.1346, 0.3626, 0.6829], ["O", 0.9377, 0.9486, 0.9672], ["O", 0.2766, 0.1949, 0.7182], ["N", 0.0061, 0.1901, 0.6926], ["O", 0.4928, 0.021, 0.741], ["O", 0.3083, 0.9629, 0.9042], ["N", 0.443, 0.4433, 0.7924], ["Si", 0.1214, 0.8123, 0.8127], ["B", 0.5561, 0.0233, 0.811], ["O", 0.3327, 0.5406, 0.9114], ["O", 0.3566, 0.6608, 0.6421], ["N", 0.2806, 0.7234, 0.7349], ["Si", 0.1826, 0.6298, 0.7689], ["N", 0.6506, 0.3559, 0.6436], ["Si", 0.8562, 0.5182, 0.7597], ["N", 0.4825, 0.6969, 0.6959], ["O", 0.2601, 0.5299, 0.773], ["O", 0.3936, 0.1943, 0.8603], ["N", 0.8341, 0.4921, 0.6932], ["O", 0.872, 0.7041, 0.6387], ["N", 0.7454, 0.7669, 0.816], ["N", 0.2891, 0.6238, 0.9641], ["N", 0.6183, 0.7271, 0.7611], ["O", 0.1796, 0.6628, 0.9144], ["O", 0.7337, 0.9917, 0.6947], ["Si", 0.2406, 0.1023, 0.8415], ["Si", 0.4969, 0.6622, 0.6583], ["Si", 0.6504, 0.9634, 0.8466], ["N", 0.2978, 0.2675, 0.9107], ["Si", 0.4857, 0.3406, 0.6526], ["N", 0.0695, 0.1259, 0.9292], ["Si", 0.1273, 0.1955, 0.896], ["O", 0.346, 0.9526, 0.6924], ["B", 0.7366, 0.7623, 0.8477], ["N", 0.5349, 0.5023, 0.7334], ["N", 0.6784, 0.8376, 0.8635], ["N", 0.7998, 0.0055, 0.913], ["O", 0.7533, 0.1172, 0.8625], ["N", 0.9411, 0.954, 0.7315], ["O", 0.9899, 0.5168, 0.6423], ["Si", 0.3282, 0.9031, 0.7276], ["N", 0.6986, 0.3437, 0.9624], ["N", 0.3571, 0.1634, 0.6449], ["Si", 0.3305, 0.688, 0.898], ["N", 0.242, 0.1423, 0.8066], ["N", 0.0185, 0.845, 0.7869], ["N", 0.8605, 0.1642, 0.7444], ["N", 0.2066, 0.4245, 0.8295], ["B", 0.2254, 0.209, 0.9416], ["Si", 0.3529, 0.9981, 0.658], ["Si", 0.1631, 0.6652, 0.9493], ["N", 0.9921, 0.5426, 0.9621], ["Si", 0.0077, 0.5747, 0.6765], ["N", 0.4893, 0.8326, 0.9057], ["N", 0.1319, 0.3049, 0.646], ["O", 0.4992, 0.5428, 0.9627], ["Si", 0.0176, 0.871, 0.7481], ["N", 0.0194, 0.746, 0.6846], ["O", 0.5432, 0.455, 0.8831], ["Si", 0.9058, 0.0484, 0.9441], ["N", 0.2029, 0.8346, 0.961], ["N", 0.4254, 0.2156, 0.7577], ["O", 0.7935, 0.4123, 0.8615], ["Si", 0.0206, 0.8396, 0.6542], ["O", 0.6389, 0.7958, 0.6419], ["N", 0.7938, 0.5234, 0.9123], ["Si", 0.8597, 0.662, 0.7044], ["N", 0.4518, 0.6887, 0.814], ["Si", 0.4386, 0.2838, 0.8915], ["Si", 0.9821, 0.1343, 0.6571], ["Si", 0.6806, 0.0655, 0.6688], ["N", 0.2918, 0.1267, 0.9577], ["N", 0.2122, 0.9579, 0.7416], ["O", 0.5471, 0.1239, 0.7954], ["Si", 0.8561, 0.7098, 0.8005], ["N", 0.7799, 0.671, 0.8644], ["N", 0.478, 0.9523, 0.8407], ["O", 0.5191, 0.3441, 0.6892], ["N", 0.9977, 0.988, 0.6448], ["Si", 0.3303, 0.5103, 0.8034], ["N", 0.5137, 0.004, 0.646], ["N", 0.4862, 0.4982, 0.6442], ["Si", 0.6904, 0.5892, 0.896], ["N", 0.1888, 0.8741, 0.6408], ["N", 0.7306, 0.319, 0.7523], ["N", 0.2795, 0.725, 0.8636], ["Si", 0.3231, 0.9922, 0.9419], ["N", 0.5001, 0.0455, 0.957], ["N", 0.7391, 0.5486, 0.7831], ["N", 0.025, 0.2789, 0.8833], ["O", 0.7302, 0.7004, 0.6984], ["N", 0.1319, 0.5273, 0.6892], ["N", 0.2304, 0.3369, 0.9616], ["B", 0.2939, 0.1138, 0.7393], ["Si", 0.8559, 0.5782, 0.8518], ["Si", 0.588, 0.5492, 0.769], ["O", 0.6625, 0.8214, 0.9668], ["Si", 0.1061, 0.2889, 0.8497], ["N", 0.6577, 0.9692, 0.8077], ["Si", 0.6216, 0.7985, 0.7961], ["Si", 0.6012, 0.6832, 0.7215]]}, "definitions": "The barrier for holes is the channel's valence edge less the insulator's, and that for electrons is the insulator's conduction edge less the channel's. By our own rule, the glass's valence edge passes over one filled level for every 20 anions, which in oxides usually puts it 0.2 to 0.7 eV under the highest, and with nitrogen can put it further. Its conduction edge passes over up to as many empty levels that are spread over fewer than ten atoms.", "run_times": ["r²SCAN and HSE06 on the channel's crystal (8 atoms): 8 s on 16 vCPUs (Intel Xeon).", "melt, quench and vibrations of the glass with PET-MAD, 6 runs (127 atoms): 2,430 to 2,977 s each on 4 vCPUs (AMD EPYC).", "r²SCAN relaxation of the glass in the DFT code, 5 runs (127 atoms): 113 to 867 s each on 16 vCPUs (AMD EPYC, Intel Xeon).", "levels of the glass in the DFT code, once with HSE06 and twice with dielectric-dependent PBE0, 5 runs (127 atoms): 139 to 190 s each on 16 vCPUs (AMD EPYC).", "r²SCAN relaxation of the glass in the DFT code, with no result: 272 s on 16 vCPUs (AMD EPYC).", "melt and quench of the insulator on the channel with PET-MAD, 10 runs (299 atoms): 1,435 to 1,891 s each on 16 vCPUs (AMD EPYC, Intel Xeon).", "r²SCAN relaxation of the stack in the DFT code, 10 runs (395 atoms): 134 to 508 s each on 16 vCPUs (AMD EPYC, Intel Xeon)."]}